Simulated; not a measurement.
{"formula": "Co2Ru2Ir5", "space_group": "P-1", "property": "Mössbauer parameters", "of": {"nucleus": "99Ru"}, "method": {"name": "r²SCAN", "program": "dft", "known_error": "In our tests its isomer shifts missed 11 measured ones by 0.06 mm/s on average, of a range of 1.9."}, "notes": ["The parameters are for atoms at rest. Velocities are for the γ ray of 89.4 keV. The coupling is eQVzz, for the excited level's tabulated quadrupole moment Q of +231 mb (Stone, IAEA, INDC(NDS)-0833, 2021).", "The hyperfine field rests on the calculated magnetic order, leaves out its orbital and dipolar parts, which can be as large, and isn't given as a value. In our tests on two oxides, with parallel spins, it was 0.9 and 2.9 times the measured one.", "The isomer shift is against Ru metal, from the density at the nucleus by a straight line that is fitted to the measured shifts of 11 sites. Four of those are complex ions, which we calculated in salts of our own choice. We haven't compared this nucleus's calculated couplings with measured ones.", "Spin–orbit coupling is left out, which can move the gradients at and beside Ir. In our tests it moved some heavy elements' by next to nothing, and Bi's in Bi₂Se₃ by over half.", "The gradients are those of the magnetic state, whose order, uneven filling of the orbitals or slight distortion can give a site a gradient or an asymmetry that the structure's symmetry forbids.", "The remaining notes are on the crystal's structure and ground state.", "r²SCAN puts the magnetic metals Cr, Fe and Co too low in energy beside many of their compounds, so one that has been made can seem unstable, most of all where that element is among its competing phases.", "r²SCAN can give a metal moments that are too large, or that the real one lacks, and can choose the wrong order."], "values": {"sites": {"Ru": {"isomer_shift_mm_per_s": -0.08, "quadrupole_coupling_mm_per_s": 0.13, "Vzz_1e21_V_per_m2": 1.68, "asymmetry": 0.04, "Vzz_axis": "at 89° to its shortest bond (to Ru)", "contact_hyperfine_field_T": null}}}, "structure": {"cell": {"a": 4.608, "b": 4.607, "c": 7.055, "alpha": 71.17, "beta": 71.26, "gamma": 60.05}, "sites": [["Co", "2i", 0.2182, 0.5561, 0.3341], ["Ru", "2i", 0.3349, 0.3345, 0.0018], ["Ir", "1a", 0, 0, 0], ["Ir", "2i", 0.1094, 0.7739, 0.6684], ["Ir", "2i", 0.4433, 0.1121, 0.6672]], "relaxed_in": "r²SCAN", "starting_structure": "a calculated one from the Alexandria database"}, "ground_state": {"method": "r²SCAN", "program": "dft", "energy_above_hull_meV_per_atom": 79, "magnetic_order": "antiferromagnetic"}, "notes_on_the_results": {"notes": ["At Ru the calculation gives a contact hyperfine field of size 0.1 T.", "By Löwdin's projections, Ru's d orbitals hold 7.25 electrons, and dxy + dx²−y² − (dxz + dyz)/2 − dz² is −0.02, with z along the axis of Vzz. These counts move charge from anions to cations, so they compare only between sites with like neighbours, and to about 0.03 electron. A positive imbalance makes Vzz more positive, but uneven p orbitals, which aren't counted, often outweigh it."]}, "run_times": {"this_property": ["r²SCAN single point with electric field gradients, 2 runs (18 atoms, spin-polarised): 87 s (396 k-points) and 7.0 min (784 k-points) on 16 vCPUs.", "r²SCAN single point (18 atoms, 396 k-points, spin-polarised): 4.3 min on 16 vCPUs (Intel Xeon).", "Together these used 3.4 vCPU-hours."]}}